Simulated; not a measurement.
{"material": "Pmn2₁ TaIrTe₄(001) on Cmcm LaRh(010)", "family": "joints between two conductors", "design": {"substrate": "LaRh", "film": "TaIrTe4", "fit": 1}, "method": "One abrupt interface between two stoichiometric slabs in vacuum, at 0 K, with the film strained to the substrate. Indices are on the axes of each space group's standard setting. Each crystal was relaxed beforehand in r²SCAN+rVV10 in VASP. The learned potential PET-MAD ranked its faces and endings, and with D3 chose the arrangement, and but for magnetic metals and some other magnets set the film's thinning and inner displacements and each slab's far face, which DFT holds as they are. r²SCAN+rVV10 in our DFT code (PAW, 480 eV, dipole correction) relaxed up to 6 Å on each side of the interface, and the same atoms of each slab alone, for up to three pairs of endings. The values are those of the pair with the highest work of separation less the cost of its two cuts, which is the potential's less what the bare slabs gain in DFT.", "check_against_measurements": {"summary": "The works were compared with published values for 30 pairs. The 6 pairs of solid elements, whose values rest on estimated surface energies, were 0.27 J/m² off (root mean square), but the 24 of a metal on a carbide, nitride or boride, mostly measured as liquid drops and then raised by 28% (the median by which the solid metals' calculated surface energies exceed their liquids' measured surface tensions), were 1.3 J/m² too high on average, and their differences hardly beat predicting none (1.15 against 1.26 J/m²). The work functions of 41 faces, nearly all of elements, were 0.31 eV off, and 0.11 eV too low on average. Works between other compounds, and the distance, are unchecked. About a fifth of the library was added after this comparison: most of its magnets, ordered alloys and semimetals, every crystal of over 24 atoms, and those with Pr, Nd or a noble gas.", "properties": {"work of separation": {"bar": "missed, with an error in a change of 1.18 J/m², against a bar of 0.45 and 1.44 for predicting no change", "least_change_taken_as_resolved": "1.45 J/m²"}, "contact potential": {"bar": "missed, with an error in a change of 0.41 eV, against a bar of 0.30 and 0.82 for predicting no change", "least_change_taken_as_resolved": "0.45 eV"}}}, "warnings": ["Nothing tests how far the two crystals would react in time, or whether this interface could be grown. Other faces, endings or oxygen contents can give very different values."], "caution": "Some of these results are doubtful; see the notes after them.", "substrate": {"formula": "LaRh", "space_group": "Cmcm", "lattice_lengths_A": [3.966, 11.513, 4.098], "face": "(010)", "cells_in_the_ending": 1, "outer_planes_before_relaxing": "La, Rh at 0.6 Å, Rh at 2.6 Å", "on_the_relaxed_bare_face": "each element's outermost atom lies at a depth of 0.0 Å for La and 0.7 Å for Rh", "bare_work_function_eV": 2.8}, "film": {"formula": "TaIrTe4", "space_group": "Pmn2_1", "lattice_lengths_A": [3.817, 12.539, 13.399], "face": "(001)", "cells_in_the_ending": 1, "outer_planes_before_relaxing": "Te₂, Te₂ at 0.6 Å, Ta₂Ir₂ at 2.0 Å", "on_the_relaxed_bare_face": "each element's outermost atom lies at a depth of 0.0 Å for Te, 1.9 Å for Ta and 2.0 Å for Ir", "note": "The lattice lengths are the unstrained crystal's, and the bare levels the strained film's.", "bare_work_function_eV": 4.58}, "fit": "1 cell of TaIrTe₄(001) on 3 of LaRh(010), with [100] along [100], in 48.8 Å² and 48 atoms; the film is strained by +3.9% and −2.0% in the plane and −1.1% along its normal", "values": {"work_of_separation_J_per_m2": 1.13, "shortest_distance_across_A": 2.67, "contact_potential_eV": 1.77}, "standard_errors": {"contact_potential_eV": 0.1}, "definitions": {"work_of_separation_J_per_m2": "The energy to part the interface into two relaxed slabs, with the film still strained.", "shortest_distance_across_A": "The shortest distance between an atom of the substrate and one of the film.", "contact_potential_eV": "The film's work function less the substrate's, on the bare faces that join.", "standard_errors": "Rough allowances for tied endings, a field in a slab, charge in r²SCAN's bands or a semimetal's gap on the k-mesh. They aren't statistical, and leave out the method's own error."}, "search": ["the learned potential PET-MAD, with D3's dispersion, relaxed 32 placings, and has a work of separation of 1.49 J/m² for this one", "LaRh ends, before relaxing and in one cell of its face, in La, Rh at 0.6 Å, Rh at 2.6 Å", "TaIrTe₄ ends, before relaxing and in one cell of its face, in Te₂, Te₂ at 0.6 Å, Ta₂Ir₂ at 2.0 Å"], "other_endings": [], "bonding": "shortest distance across 2.67 Å (Te–Rh, the film's atom first); contacts within 1.17 times their covalent radii and 0.7 Å of both atoms' shortest: Te–Rh 4.1 per nm² at 2.67 Å, Te–La 10.3 per nm² at 3.24–3.41 Å", "structure": {"cell_A": [[3.966, 0.0, 0.0], [0.0, 12.293, 0.0], [0.0, 0.0, 34.56]], "symbols": "La Rh Rh La La Rh Rh La La Rh Rh La La Rh Rh La La Rh Rh La La Rh Rh La Te Te Te Te Ta Ir Ir Ta Te Te Te Te Te Te Te Te Ta Ir Ir Ta Te Te Te Te", "substrate_atoms": 24, "positions_from_the_learned_potential_A": [[1.98, 1.03, 6.6], [3.95, 3.07, 7.17], [3.97, 1.02, 9.17], [1.98, 3.08, 9.7], [0.0, 1.07, 12.21], [1.99, 3.08, 12.9], [1.97, 1.04, 14.96], [3.96, 3.08, 15.29], [1.98, 5.13, 6.6], [3.95, 7.17, 7.17], [3.97, 5.12, 9.17], [1.98, 7.17, 9.7], [3.97, 5.08, 12.22], [1.98, 6.95, 12.75], [1.97, 5.14, 14.98], [3.95, 7.3, 15.29], [1.98, 9.22, 6.6], [3.95, 11.27, 7.17], [3.97, 9.22, 9.17], [1.98, 11.27, 9.7], [3.96, 9.21, 12.11], [1.99, 11.47, 12.73], [1.96, 9.21, 14.29], [3.96, 11.14, 15.26], [1.98, 2.69, 27.96], [1.99, 8.67, 27.94], [3.96, 11.87, 27.51], [0.01, 5.68, 27.37], [3.96, 2.13, 26.11], [0.01, 8.06, 26.14], [1.99, 4.5, 25.98], [1.98, 10.45, 25.98], [1.99, 6.88, 24.78], [1.98, 0.71, 24.6], [0.0, 3.92, 24.17], [3.96, 9.87, 24.14], [0.0, 7.25, 21.34], [0.0, 1.03, 21.48], [1.98, 10.26, 20.78], [1.99, 4.2, 20.94], [1.98, 7.7, 19.44], [1.98, 1.73, 19.75], [0.01, 5.31, 19.49], [3.96, 11.73, 19.34], [0.0, 2.91, 18.49], [0.0, 9.17, 17.98], [1.99, 5.68, 17.59], [1.98, 0.21, 17.49]], "relaxed_positions_A": [[1.98, 1.03, 6.6], [3.95, 3.07, 7.17], [3.97, 1.02, 9.17], [1.98, 3.08, 9.7], [-0.0, 1.05, 12.26], [1.98, 3.09, 13.04], [1.98, 0.98, 15.04], [3.96, 3.07, 15.38], [1.98, 5.13, 6.6], [3.95, 7.17, 7.17], [3.97, 5.12, 9.17], [1.98, 7.17, 9.7], [3.96, 5.12, 12.26], [1.98, 7.01, 12.78], [1.98, 5.2, 15.04], [3.96, 7.33, 15.39], [1.98, 9.22, 6.6], [3.95, 11.27, 7.17], [3.97, 9.22, 9.17], [1.98, 11.27, 9.7], [3.96, 9.22, 12.11], [1.98, 11.43, 12.76], [1.97, 9.22, 14.41], [3.96, 11.12, 15.35], [1.98, 2.76, 28.18], [1.99, 8.74, 28.15], [3.96, 11.94, 27.72], [0.0, 5.74, 27.58], [3.96, 2.2, 26.33], [0.0, 8.13, 26.35], [1.98, 4.57, 26.19], [1.98, 10.52, 26.2], [1.99, 6.95, 25.0], [1.98, 0.77, 24.82], [-0.0, 3.99, 24.38], [3.96, 9.94, 24.36], [-0.0, 7.24, 21.49], [-0.0, 1.01, 21.58], [1.98, 10.22, 20.87], [1.98, 4.18, 21.08], [1.98, 7.62, 19.58], [1.98, 1.75, 19.87], [-0.0, 5.33, 19.66], [3.96, 11.71, 19.44], [-0.0, 2.92, 18.61], [-0.0, 9.12, 18.11], [1.98, 5.63, 17.67], [1.98, 0.21, 17.6]], "largest_force_eV_per_A": 0.048}, "notes_on_the_results": {"warnings": ["TaIrTe₄ has few states at its Fermi level, which its faces, strain or doping can therefore move, and it's calculated without spin–orbit coupling. On this k-mesh its slab shows a gap of 0.20 eV, within which that level is unsure, and the standard errors allow half of it."]}, "run_times": ["structure search with the learned potential PET-MAD and D3 (48 atoms): 125 s on 16 vCPUs (AMD EPYC).", "r²SCAN+rVV10 relaxation of a slab in our DFT code, 3 runs (24 to 48 atoms): 51 to 130 s each on 16 vCPUs (Intel Xeon).", "r²SCAN+rVV10 single point of a slab in our DFT code, 3 runs (24 to 48 atoms): 152 to 594 s each on 16 vCPUs (Intel Xeon)."]}